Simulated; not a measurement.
{"formula": "FrIF6", "space_group": "R-3", "property": "band gap", "method": {"name": "HSE06, without phonons or spin–orbit coupling, but for the values that name the coupling", "program": "dft"}, "notes": ["The change that spin–orbit coupling makes to the gap is from HSE06 made self-consistent with it.", "Coordinates of k are in the reciprocal axes of the conventional cell.", "The remaining notes are on the crystal's structure and ground state.", "Nearly all the compounds of Fr from which the hull is built are copies of like elements' compounds, so a missing competing phase is likelier than usual."], "structure": {"cell": {"a": 8.112, "c": 8.378}, "sites": [["Fr", "3a", 0, 0, 0], ["I", "3b", 0, 0, 0.5], ["F", "18f", 0.0487, 0.2182, 0.6413]], "relaxed_in": "r²SCAN", "starting_structure": "a guess, made by putting other elements into another crystal's structure, with its cell estimated from like compounds, by learned potentials and a fit to DFT's volumes"}, "values": {"band_gap_eV": 5.28, "gap_type": "direct", "valence_top_at": "zone-boundary point k = (0.5, 0, 0.5)", "conduction_bottom_at": "zone-boundary point k = (0.5, 0, 0.5)", "least_direct_gap_eV": 5.28, "band_gap_with_spin_orbit_eV": 4.8, "least_direct_gap_with_spin_orbit_eV": 4.8}, "ground_state": {"method": "r²SCAN", "program": "dft", "energy_above_hull_meV_per_atom": 11, "band_gap_eV": 4.41, "band_gap_with_spin_orbit_eV": 3.95, "magnetic_order": "none"}, "notes_on_the_results": {"on_the_method": {"known_error": "In our tests on ten ionic halides to which it gave 4 to 6 eV, HSE06 was 1.1 to 2.6 eV narrower than the measured band gap."}}, "run_times": {"this_property": ["HSE06 single point with band energies, 2 runs (8 atoms): 7 s (3×3×3 k-mesh, bands at 1 k-point) and 19 s (54 k-points, bands at 2 k-points) on 16 vCPUs (Intel Xeon).", "HSE06+SOC single point with band energies (8 atoms, 3×3×3 k-mesh, bands at 1 k-point): 2.2 min on 32 vCPUs (Intel Xeon).", "Together these used 78 vCPU-minutes."]}}